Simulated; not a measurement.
{"formula": "Y3Zn2In9", "space_group": "Immm", "property": "orbital make-up of the electronic states", "method": {"name": "r²SCAN, with Löwdin's projections of the states", "program": "our DFT code", "known_error": "In our tests on 61 crystals, our DFT code and VASP agreed within 0.05 eV on a centre and 1 point on a share nine times in ten, but another choice of orbitals often changes a share by 10 to 60% of itself, and typically moves a centre by 0.1 eV, or by 0.3 for an early metal's d and 0.7 for a metal's p."}, "notes": ["Our DFT code projects the states on free atoms' orbitals, made orthogonal by Löwdin's method, and our own script averages over energy, so counts and shares are approximate.", "A shell's centre is the mean energy of the middle 80% of its filled states, over all its element's atoms, and its marks are the means around their 10% and 90% points. Its count includes its share of the bonds, so a formally empty shell has one too.", "In our tests against measurement (in arXiv:1505.05245 and arXiv:2007.11150), r²SCAN put the d states of Zn and Cd 1.6 to 3.2 eV too high.", "Energies are from the Fermi level, and states are counted down to −17 eV. A shell may have gaps between its marks, so its centre is a mean and needn't be a level. Weight in a distant band can pull a mark far out, and the centre too.", "Densities of states are of both spins, and are converged to about 5%, except beside narrow peaks and in dips. Those at the Fermi level are averaged over about 0.1 eV, so beside a steep edge they take in its tail.", "The rest of the states lies in shells that aren't named, such as most elements' outer s, or in no orbital, as between the atoms. Most metals' empty p shells aren't projected on, so their neighbours' counts and shares take in part of that weight.", "The d shell of Y is wide enough to take in part of the neighbours' states, so its weight in the filled states and at the Fermi level can be too high.", "These states are calculated without spin–orbit coupling, which would split In 5p."], "values": {"filled_shells": {"Y 4d": {"electrons_per_atom": 2.2, "centre_eV": -2.14, "lower_mark_eV": -6.3, "upper_mark_eV": -0.4}, "Zn 3d": {"electrons_per_atom": 10.0, "centre_eV": -7.92, "lower_mark_eV": -8.1, "upper_mark_eV": -7.7}, "In 5s": {"electrons_per_atom": 1.1, "centre_eV": -6.11, "lower_mark_eV": -9.2, "upper_mark_eV": -1.9}, "In 5p": {"electrons_per_atom": 2.2, "centre_eV": -3.48, "lower_mark_eV": -7.7, "upper_mark_eV": -1.0}}, "states_at_the_fermi_level_per_eV_per_atom": 0.29, "mean_states_per_eV_per_atom_in_ranges_from_the_fermi_level": {"−1.5 to 0 eV": 0.38, "−0.3 to 0 eV": 0.32, "0 to 0.3 eV": 0.3, "0 to 1.5 eV": 0.52}, "shares_at_the_fermi_level_percent": {"Y 4d": 38, "In 5p": 37, "In 5s": 15, "the rest": 10}, "states_at_the_fermi_level_per_eV_per_atom_of_its_element": {"Y 4d": 0.51, "Zn 3d": 0.008, "In 5s": 0.069, "In 5p": 0.16}}, "structure": {"cell": {"a": 4.503, "b": 11.443, "c": 13.003}, "sites": [["Y", "2a", 0, 0, 0], ["Y", "4i", 0, 0, 0.3153], ["Zn", "4h", 0, 0.1803, 0.5], ["In", "2d", 0.5, 0, 0.5], ["In", "8l", 0, 0.2858, 0.1401], ["In", "8l", 0, 0.3748, 0.354]], "relaxed_in": "r²SCAN", "starting_structure": "a guess, made by putting other elements into a known structure and scaling its cell"}, "ground_state": {"method": "r²SCAN", "program": "our DFT code", "energy_above_hull_meV_per_atom": 126, "magnetic_order": "none"}, "notes_on_the_results": {"notes": ["Within 1.5 eV of the Fermi level the density of states, per eV and atom and averaged over about 0.1 eV, is highest (0.74) at +1.45 eV. Within 1.5 eV of the Fermi level it is lowest (0.28) at +0.05 eV."]}, "run_times": {"this_property": ["Our DFT code, r²SCAN single point with density of states (14 atoms, 9×9×9 k-mesh, 16×16×16 k-mesh for the density of states): 1.9 min on 16 vCPUs (AMD EPYC)."]}}